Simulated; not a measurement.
{"material": "amorphous Sn₀.₆Hf₀.₄O₂ on Si", "family": "amorphous insulators on silicon, germanium and other cubic channels", "design": {"channel": "Si", "host": "Sn", "guest": "Hf", "share": 0.4, "nitrogen": 0}, "what": "one periodic stack of amorphous Sn₀.₆Hf₀.₄O₂ and Si(001), with two interfaces", "formula": "Hf16Sn24O96Si88", "method": "A stack is periodic, with two abrupt interfaces on Si(001), and has no native oxide, interlayer, hydrogen or fixed charge. The insulator has just enough extra anions to take the electrons of the faces' cut bonds. The insulator was melted and quenched between the faces by the learned potential PET-MAD, with every mass set to 25 u, under restraints that keep the channel whole, its back bonds free of anions, the anions apart and the film unpolarised. Then r²SCAN relaxed it for up to about eight steps at one k-point, with the channel's inner planes held, and lined up the two sides by the potentials at their atoms. The insulator's edges are medians over 6 cells of the glass alone, which PET-MAD quenched and r²SCAN relaxed. They are from PBE0 with 1/ε∞ of exact exchange, in one snapshot of PET-MAD's zero-point and 300 K vibrations. The channel's edges are HSE06's at r²SCAN's lattice, with the valence edge raised as spin–orbit coupling raises r²SCAN's. The code is our DFT code, but for the channel's lattice and spin–orbit shift and the glass's ε∞, which are VASP's.", "check_against_measurements": {"summary": "This method failed its check, against internal photoemission from one group on 12 channels and photoemission from seven groups on silicon. Between channels, a change in the insulator's conduction edge over the channel's valence edge was 0.68 eV off (root mean square), where 0.5 was allowed and predicting no change gives 0.70. A change of insulator was 0.69 eV off for electrons, against 0.64, and 0.87 for holes, against 0.92. Without silica, both were about twice as far off as predicting no change. Against internal photoemission, the conduction edges of insulators other than silica lay 0.5 eV too low on silicon, on average, and 0.5 eV too high on germanium. Barriers for holes were 0.7 eV too high on average, and Al₂O₃'s and HfO₂'s on silicon 0.9 to 2.3 eV too high. Nine of the alloy channels weren't compared, SiGe among them. The channel's gap, which the barrier for electrons subtracts, is unchecked, as are the density, the permittivity and the bonds.", "properties": {}}, "caveats": ["The potential feels no long-range field, and it sets where the ions near the interface end up, and so the interface's dipole. Melting eight pairs again in r²SCAN moved their mean barriers by up to 0.7 eV, and the standard errors leave that out.", "A stack has a gap if r²SCAN gives it over 0.3 eV at its one k-point. The others are averaged in, and the mean is unsound if they are the majority.", "By our own rule, a cell is partly crystallised if its cations' strongest Bragg peak is over half a perfect crystal's. Glassy ones have 0.15 to 0.4 of it, and some lie between.", "The hybrid's gaps of these glasses can miss those of real films by about 2 eV either way. Silica's is 9.9 eV against a measured 8.9 (Afanas'ev and Stesmans, 2000)."], "this_stack": {"electron_barrier_ev": 0.181, "hole_barrier_ev": 2.853, "r2scan_gap_at_one_k_point_ev": 0.679}, "mean_of_all_stacks": {"electron_barrier_ev": null, "hole_barrier_ev": null, "percent_with_a_gap": 40.0}, "partly_crystallised": false, "strongest_bragg_peak_of_the_cations": 0.245, "mean_atom_of_the_channel_faces": {"bonds_to_insulator_anions": 2.125, "bonds_to_insulator_cations": 0.0, "bonds_along_the_face": 0.0, "share_with_under_four_bonds": 0.0}, "largest_force_left_ev_angstrom": 0.529, "quench_ps": 13.8, "structure_from_learned_potential": {"lattice_angstrom": [[10.88, 0.0, 0.0], [0.0, 10.88, 0.0], [0.0, 0.0, 31.836]], "sites_fractional": [["Si", 0.9911, 0.9687, 0.422], ["Si", 0.2775, 0.267, 0.4343], ["Si", 0.0158, 0.5215, 0.4262], ["Si", 0.2283, 0.7212, 0.4294], ["Si", 0.5195, 0.0167, 0.4319], ["Si", 0.7253, 0.2263, 0.4292], ["Si", 0.4933, 0.4659, 0.4292], ["Si", 0.7588, 0.8086, 0.4514], ["Si", 0.1289, 0.3707, 0.3885], ["Si", 0.3752, 0.1218, 0.3879], ["Si", 0.1307, 0.8609, 0.3816], ["Si", 0.3804, 0.6169, 0.3889], ["Si", 0.624, 0.3632, 0.3824], ["Si", 0.874, 0.1201, 0.3867], ["Si", 0.6326, 0.8699, 0.3908], ["Si", 0.8858, 0.6146, 0.3776], ["Si", 0.0001, 0.2493, 0.3444], ["Si", 0.2513, 0.9995, 0.343], ["Si", 0.9995, 0.7495, 0.3389], ["Si", 0.2514, 0.498, 0.3437], ["Si", 0.4948, 0.2432, 0.3413], ["Si", 0.7482, 0.9967, 0.3435], ["Si", 0.5026, 0.7478, 0.3459], ["Si", 0.7461, 0.496, 0.3415], ["Si", 0.125, 0.125, 0.299], ["Si", 0.375, 0.375, 0.299], ["Si", 0.125, 0.625, 0.299], ["Si", 0.375, 0.875, 0.299], ["Si", 0.625, 0.125, 0.299], ["Si", 0.875, 0.375, 0.299], ["Si", 0.625, 0.625, 0.299], ["Si", 0.875, 0.875, 0.299], ["Si", 0.0, 0.0, 0.2563], ["Si", 0.25, 0.25, 0.2563], ["Si", 0.0, 0.5, 0.2563], ["Si", 0.25, 0.75, 0.2563], ["Si", 0.5, 0.0, 0.2563], ["Si", 0.75, 0.25, 0.2563], ["Si", 0.5, 0.5, 0.2563], ["Si", 0.75, 0.75, 0.2563], ["Si", 0.125, 0.375, 0.2136], ["Si", 0.375, 0.125, 0.2136], ["Si", 0.125, 0.875, 0.2136], ["Si", 0.375, 0.625, 0.2136], ["Si", 0.625, 0.375, 0.2136], ["Si", 0.875, 0.125, 0.2136], ["Si", 0.625, 0.875, 0.2136], ["Si", 0.875, 0.625, 0.2136], ["Si", 0.0, 0.25, 0.1709], ["Si", 0.25, 0.0, 0.1709], ["Si", 0.0, 0.75, 0.1709], ["Si", 0.25, 0.5, 0.1709], ["Si", 0.5, 0.25, 0.1709], ["Si", 0.75, 0.0, 0.1709], ["Si", 0.5, 0.75, 0.1709], ["Si", 0.75, 0.5, 0.1709], ["Si", 0.125, 0.125, 0.1282], ["Si", 0.375, 0.375, 0.1282], ["Si", 0.125, 0.625, 0.1282], ["Si", 0.375, 0.875, 0.1282], ["Si", 0.625, 0.125, 0.1282], ["Si", 0.875, 0.375, 0.1282], ["Si", 0.625, 0.625, 0.1282], ["Si", 0.875, 0.875, 0.1282], ["Si", 0.9979, 0.004, 0.0834], ["Si", 0.2487, 0.2496, 0.085], ["Si", 0.0028, 0.4973, 0.0839], ["Si", 0.2477, 0.7507, 0.0838], ["Si", 0.495, 0.0063, 0.0847], ["Si", 0.7495, 0.2543, 0.083], ["Si", 0.4984, 0.5016, 0.0854], ["Si", 0.7479, 0.7521, 0.0867], ["Si", 0.1319, 0.3761, 0.0402], ["Si", 0.3675, 0.1258, 0.0394], ["Si", 0.126, 0.8782, 0.0402], ["Si", 0.3722, 0.6226, 0.042], ["Si", 0.6248, 0.3847, 0.0406], ["Si", 0.875, 0.1342, 0.0386], ["Si", 0.6292, 0.8859, 0.0455], ["Si", 0.8855, 0.6391, 0.0468], ["Si", 0.0267, 0.2372, 0.9964], ["Si", 0.2259, 0.0175, 0.9925], ["Si", 0.975, 0.7782, 0.9999], ["Si", 0.2715, 0.4811, 0.9946], ["Si", 0.4768, 0.2722, 0.9999], ["Si", 0.7648, 0.9871, 0.9977], ["Si", 0.5167, 0.7456, 0.0075], ["Si", 0.685, 0.5172, 0.9835], ["O", 0.8823, 0.2535, 0.596], ["O", 0.395, 0.1764, 0.8259], ["Sn", 0.1107, 0.3985, 0.5692], ["Sn", 0.5585, 0.8477, 0.7585], ["O", 0.0331, 0.6017, 0.8827], ["O", 0.3711, 0.1405, 0.7401], ["O", 0.5955, 0.6817, 0.7832], ["O", 0.7718, 0.6682, 0.4665], ["Sn", 0.8548, 0.917, 0.5318], ["O", 0.9944, 0.2996, 0.9517], ["O", 0.8292, 0.2251, 0.7439], ["O", 0.3827, 0.3813, 0.98], ["O", 0.8244, 0.5423, 0.9682], ["O", 0.3838, 0.3707, 0.4433], ["O", 0.3868, 0.248, 0.6532], ["O", 0.9298, 0.8092, 0.7302], ["O", 0.5111, 0.7852, 0.7026], ["O", 0.9335, 0.4753, 0.4649], ["O", 0.3197, 0.4043, 0.8869], ["O", 0.9079, 0.3974, 0.6736], ["Hf", 0.2404, 0.2854, 0.8405], ["O", 0.915, 0.3197, 0.8425], ["Sn", 0.7499, 0.9854, 0.6732], ["O", 0.213, 0.7794, 0.8942], ["Hf", 0.2177, 0.5743, 0.89], ["O", 0.6107, 0.0625, 0.6436], ["O", 0.9245, 0.0858, 0.801], ["O", 0.1211, 0.6196, 0.4403], ["O", 0.8164, 0.5248, 0.8651], ["O", 0.7166, 0.8842, 0.4937], ["O", 0.7976, 0.4318, 0.545], ["O", 0.5659, 0.2897, 0.8833], ["Sn", 0.1161, 0.8766, 0.5818], ["Sn", 0.6181, 0.0422, 0.5821], ["O", 0.6995, 0.983, 0.7343], ["O", 0.62, 0.652, 0.9883], ["O", 0.3876, 0.8417, 0.7893], ["O", 0.0694, 0.5948, 0.7025], ["O", 0.3335, 0.6157, 0.7502], ["O", 0.7102, 0.0658, 0.8614], ["O", 0.1614, 0.0593, 0.6638], ["O", 0.4482, 0.6948, 0.5332], ["O", 0.1491, 0.8564, 0.7592], ["O", 0.995, 0.8108, 0.5411], ["Sn", 0.0924, 0.4467, 0.6672], ["Hf", 0.9774, 0.9072, 0.7856], ["O", 0.9125, 0.0832, 0.5126], ["O", 0.4556, 0.7038, 0.632], ["Hf", 0.8822, 0.6352, 0.917], ["O", 0.3159, 0.6322, 0.8331], ["O", 0.4657, 0.937, 0.8826], ["Hf", 0.5026, 0.3852, 0.6525], ["O", 0.7755, 0.9519, 0.5854], ["O", 0.0038, 0.8736, 0.8495], ["Sn", 0.4634, 0.5658, 0.799], ["Sn", 0.7586, 0.3759, 0.7138], ["O", 0.6168, 0.4508, 0.945], ["Hf", 0.4859, 0.4594, 0.9025], ["O", 0.0036, 0.4981, 0.6078], ["O", 0.7928, 0.8984, 0.8078], ["Sn", 0.3892, 0.894, 0.6343], ["O", 0.393, 0.3967, 0.7929], ["Hf", 0.115, 0.1062, 0.5105], ["O", 0.953, 0.0386, 0.903], ["O", 0.4792, 0.4633, 0.5986], ["O", 0.2343, 0.2128, 0.479], ["O", 0.6693, 0.1777, 0.5469], ["Sn", 0.2679, 0.1841, 0.692], ["Sn", 0.3558, 0.6475, 0.6881], ["O", 0.121, 0.1234, 0.9856], ["Sn", 0.6431, 0.1509, 0.9158], ["O", 0.452, 0.8344, 0.973], ["O", 0.4108, 0.6307, 0.9102], ["Hf", 0.833, 0.2409, 0.5341], ["O", 0.2742, 0.7851, 0.5842], ["O", 0.2401, 0.5073, 0.5541], ["Sn", 0.9243, 0.6252, 0.737], ["Hf", 0.8202, 0.4361, 0.6137], ["O", 0.7224, 0.5856, 0.6183], ["Hf", 0.378, 0.6053, 0.5792], ["O", 0.8888, 0.4716, 0.7714], ["O", 0.1416, 0.2463, 0.7916], ["O", 0.5554, 0.0108, 0.7922], ["O", 0.8922, 0.0926, 0.6696], ["O", 0.0332, 0.0257, 0.7357], ["O", 0.2216, 0.9827, 0.8374], ["Sn", 0.3788, 0.8153, 0.9179], ["O", 0.0793, 0.0302, 0.4564], ["O", 0.4776, 0.9448, 0.5663], ["Sn", 0.2283, 0.7212, 0.7871], ["O", 0.7849, 0.2681, 0.9059], ["O", 0.0057, 0.7231, 0.9546], ["Hf", 0.7386, 0.0845, 0.79], ["O", 0.2471, 0.9667, 0.9438], ["O", 0.2105, 0.5355, 0.9526], ["O", 0.1298, 0.2956, 0.6236], ["O", 0.2692, 0.5081, 0.6564], ["O", 0.117, 0.2883, 0.7071], ["O", 0.6867, 0.3554, 0.6521], ["Sn", 0.8279, 0.9253, 0.8718], ["Hf", 0.7615, 0.4955, 0.4865], ["Sn", 0.976, 0.5022, 0.8287], ["O", 0.0652, 0.0592, 0.5774], ["O", 0.2223, 0.9669, 0.5314], ["O", 0.586, 0.4918, 0.4679], ["O", 0.5285, 0.1873, 0.9623], ["O", 0.6576, 0.2541, 0.8038], ["O", 0.7191, 0.019, 0.95], ["Hf", 0.7192, 0.3645, 0.8535], ["O", 0.897, 0.8667, 0.4431], ["Hf", 0.3761, 0.8594, 0.5182], ["O", 0.0383, 0.2808, 0.5297], ["Sn", 0.095, 0.8892, 0.6947], ["O", 0.5082, 0.537, 0.6886], ["Hf", 0.1299, 0.9615, 0.888], ["Sn", 0.0093, 0.1998, 0.7548], ["Sn", 0.4851, 0.2501, 0.7732], ["O", 0.5809, 0.3213, 0.7242], ["O", 0.1413, 0.1777, 0.8813], ["O", 0.5705, 0.4971, 0.8476], ["O", 0.0408, 0.6561, 0.7931], ["Sn", 0.0123, 0.1471, 0.6284], ["O", 0.2777, 0.7805, 0.4716], ["O", 0.758, 0.5723, 0.7096], ["O", 0.7441, 0.8121, 0.6637], ["Sn", 0.965, 0.2246, 0.8956], ["O", 0.7686, 0.299, 0.4725], ["O", 0.147, 0.4487, 0.8421], ["O", 0.2538, 0.7996, 0.6805], ["Hf", 0.6435, 0.6668, 0.6659], ["O", 0.4627, 0.9587, 0.4738], ["O", 0.784, 0.7776, 0.9017], ["O", 0.0281, 0.8654, 0.6372], ["O", 0.6229, 0.1234, 0.4429], ["Sn", 0.3997, 0.991, 0.8272], ["O", 0.8709, 0.8831, 0.9916]]}, "structure_after_r2scan": {"lattice_angstrom": [[10.88, 0.0, 0.0], [0.0, 10.88, 0.0], [0.0, 0.0, 31.836]], "sites_fractional": [["Si", 0.9915, 0.9715, 0.4217], ["Si", 0.2762, 0.2717, 0.4338], ["Si", 0.0147, 0.5274, 0.4276], ["Si", 0.2294, 0.724, 0.4297], ["Si", 0.5208, 0.02, 0.4322], ["Si", 0.7259, 0.2287, 0.4296], ["Si", 0.4928, 0.4678, 0.4285], ["Si", 0.7605, 0.8105, 0.4496], ["Si", 0.1264, 0.375, 0.3879], ["Si", 0.3749, 0.1242, 0.3879], ["Si", 0.1333, 0.8645, 0.3823], ["Si", 0.3804, 0.6194, 0.3896], ["Si", 0.6249, 0.3647, 0.3828], ["Si", 0.8743, 0.1228, 0.3874], ["Si", 0.6322, 0.8717, 0.3898], ["Si", 0.8847, 0.6182, 0.3783], ["Si", 0.9997, 0.2501, 0.3442], ["Si", 0.2525, 0.0008, 0.3426], ["Si", 0.0017, 0.7524, 0.3396], ["Si", 0.2522, 0.5004, 0.3438], ["Si", 0.4961, 0.2444, 0.3413], ["Si", 0.7495, 0.9991, 0.3436], ["Si", 0.5016, 0.7481, 0.3455], ["Si", 0.7464, 0.4967, 0.3416], ["Si", 0.125, 0.125, 0.299], ["Si", 0.375, 0.375, 0.299], ["Si", 0.125, 0.625, 0.299], ["Si", 0.375, 0.875, 0.299], ["Si", 0.625, 0.125, 0.299], ["Si", 0.875, 0.375, 0.299], ["Si", 0.625, 0.625, 0.299], ["Si", 0.875, 0.875, 0.299], ["Si", 0.0, 0.0, 0.2563], ["Si", 0.25, 0.25, 0.2563], ["Si", 0.0, 0.5, 0.2563], ["Si", 0.25, 0.75, 0.2563], ["Si", 0.5, 0.0, 0.2563], ["Si", 0.75, 0.25, 0.2563], ["Si", 0.5, 0.5, 0.2563], ["Si", 0.75, 0.75, 0.2563], ["Si", 0.125, 0.375, 0.2136], ["Si", 0.375, 0.125, 0.2136], ["Si", 0.125, 0.875, 0.2136], ["Si", 0.375, 0.625, 0.2136], ["Si", 0.625, 0.375, 0.2136], ["Si", 0.875, 0.125, 0.2136], ["Si", 0.625, 0.875, 0.2136], ["Si", 0.875, 0.625, 0.2136], ["Si", 0.0, 0.25, 0.1709], ["Si", 0.25, 0.0, 0.1709], ["Si", 0.0, 0.75, 0.1709], ["Si", 0.25, 0.5, 0.1709], ["Si", 0.5, 0.25, 0.1709], ["Si", 0.75, 0.0, 0.1709], ["Si", 0.5, 0.75, 0.1709], ["Si", 0.75, 0.5, 0.1709], ["Si", 0.125, 0.125, 0.1282], ["Si", 0.375, 0.375, 0.1282], ["Si", 0.125, 0.625, 0.1282], ["Si", 0.375, 0.875, 0.1282], ["Si", 0.625, 0.125, 0.1282], ["Si", 0.875, 0.375, 0.1282], ["Si", 0.625, 0.625, 0.1282], ["Si", 0.875, 0.875, 0.1282], ["Si", 0.9979, 0.0048, 0.0834], ["Si", 0.2477, 0.2494, 0.0859], ["Si", 0.002, 0.4987, 0.0836], ["Si", 0.2453, 0.7532, 0.0849], ["Si", 0.4958, 0.006, 0.0847], ["Si", 0.7492, 0.2548, 0.0834], ["Si", 0.4964, 0.5027, 0.086], ["Si", 0.7498, 0.748, 0.0859], ["Si", 0.1334, 0.3762, 0.041], ["Si", 0.3652, 0.1274, 0.0404], ["Si", 0.1305, 0.8829, 0.04], ["Si", 0.3677, 0.6249, 0.0439], ["Si", 0.6198, 0.382, 0.0413], ["Si", 0.8741, 0.1357, 0.0389], ["Si", 0.6311, 0.8844, 0.0461], ["Si", 0.8838, 0.6329, 0.0417], ["Si", 0.0255, 0.2405, 0.9978], ["Si", 0.225, 0.0248, 0.9939], ["Si", 0.9797, 0.7817, 0.0019], ["Si", 0.2742, 0.4823, 0.9967], ["Si", 0.4756, 0.271, 0.002], ["Si", 0.7673, 0.9858, 0.9993], ["Si", 0.5085, 0.7489, 0.0101], ["Si", 0.6827, 0.5216, 0.988], ["O", 0.8791, 0.2644, 0.5981], ["O", 0.3872, 0.1824, 0.8343], ["Sn", 0.1038, 0.4135, 0.5701], ["Sn", 0.5723, 0.8182, 0.7648], ["O", 0.0172, 0.6018, 0.8886], ["O", 0.3609, 0.1555, 0.7453], ["O", 0.5881, 0.6437, 0.786], ["O", 0.7686, 0.6725, 0.4674], ["Sn", 0.8469, 0.9249, 0.5317], ["O", 0.9906, 0.3083, 0.9538], ["O", 0.833, 0.2538, 0.746], ["O", 0.3962, 0.3915, 0.9785], ["O", 0.8248, 0.5681, 0.9963], ["O", 0.383, 0.3736, 0.4434], ["O", 0.3792, 0.264, 0.6582], ["O", 0.9306, 0.8308, 0.7309], ["O", 0.4969, 0.7696, 0.7084], ["O", 0.934, 0.4817, 0.4668], ["O", 0.3208, 0.4199, 0.8887], ["O", 0.9042, 0.4186, 0.6754], ["Hf", 0.2403, 0.3002, 0.8422], ["O", 0.9105, 0.3381, 0.8491], ["Sn", 0.7425, 0.0152, 0.6755], ["O", 0.2053, 0.7858, 0.8986], ["Hf", 0.2074, 0.5844, 0.8942], ["O", 0.6156, 0.1014, 0.6424], ["O", 0.9275, 0.1053, 0.8022], ["O", 0.1211, 0.6238, 0.4415], ["O", 0.8074, 0.5437, 0.8636], ["O", 0.718, 0.8935, 0.4903], ["O", 0.7935, 0.4414, 0.5462], ["O", 0.5622, 0.3023, 0.896], ["Sn", 0.1133, 0.8879, 0.5821], ["Sn", 0.6095, 0.0555, 0.5828], ["O", 0.7195, 0.0323, 0.7356], ["O", 0.5977, 0.6446, 0.9885], ["O", 0.3986, 0.8434, 0.7945], ["O", 0.0637, 0.6112, 0.7039], ["O", 0.3197, 0.6169, 0.755], ["O", 0.6993, 0.0589, 0.8653], ["O", 0.1633, 0.0745, 0.6646], ["O", 0.4458, 0.7029, 0.536], ["O", 0.1493, 0.8643, 0.7597], ["O", 0.9877, 0.8222, 0.5431], ["Sn", 0.0866, 0.4644, 0.6686], ["Hf", 0.9822, 0.9287, 0.7864], ["O", 0.9093, 0.0916, 0.5156], ["O", 0.4531, 0.7125, 0.6332], ["Hf", 0.8622, 0.6294, 0.9216], ["O", 0.3093, 0.6402, 0.8383], ["O", 0.4645, 0.9431, 0.8859], ["Hf", 0.5052, 0.3901, 0.6539], ["O", 0.7606, 0.9554, 0.5839], ["O", 0.0061, 0.8867, 0.8496], ["Sn", 0.4482, 0.5546, 0.8058], ["Sn", 0.7556, 0.402, 0.7193], ["O", 0.6846, 0.4956, 0.9371], ["Hf", 0.4792, 0.4685, 0.9119], ["O", 0.998, 0.5132, 0.6085], ["O", 0.7978, 0.9176, 0.8093], ["Sn", 0.3832, 0.8953, 0.6364], ["O", 0.3837, 0.3866, 0.7981], ["Hf", 0.1117, 0.1142, 0.511], ["O", 0.9529, 0.0431, 0.9049], ["O", 0.4777, 0.468, 0.5999], ["O", 0.2296, 0.2186, 0.4783], ["O", 0.6669, 0.19, 0.5482], ["Sn", 0.2632, 0.1965, 0.6969], ["Sn", 0.3517, 0.6538, 0.6935], ["O", 0.1184, 0.1278, 0.9848], ["Sn", 0.6367, 0.1444, 0.9181], ["O", 0.4436, 0.8411, 0.9766], ["O", 0.4033, 0.6401, 0.9169], ["Hf", 0.8308, 0.251, 0.5358], ["O", 0.2714, 0.7964, 0.5861], ["O", 0.236, 0.5196, 0.5562], ["Sn", 0.9238, 0.6468, 0.7403], ["Hf", 0.8156, 0.45, 0.616], ["O", 0.7201, 0.5997, 0.6208], ["Hf", 0.3772, 0.6124, 0.5821], ["O", 0.8863, 0.49, 0.7724], ["O", 0.1364, 0.2686, 0.7939], ["O", 0.5482, 0.06, 0.7923], ["O", 0.9052, 0.088, 0.6691], ["O", 0.048, 0.0474, 0.7381], ["O", 0.226, 0.9787, 0.838], ["Sn", 0.373, 0.8251, 0.9211], ["O", 0.0715, 0.0325, 0.4586], ["O", 0.4703, 0.9598, 0.5656], ["Sn", 0.2312, 0.7377, 0.7919], ["O", 0.7821, 0.2587, 0.9089], ["O", 0.9938, 0.7099, 0.9579], ["Hf", 0.7374, 0.1011, 0.7923], ["O", 0.2489, 0.9755, 0.945], ["O", 0.2058, 0.5334, 0.9556], ["O", 0.1263, 0.3137, 0.6243], ["O", 0.2591, 0.5294, 0.6574], ["O", 0.1142, 0.3065, 0.7083], ["O", 0.6895, 0.3689, 0.6569], ["Sn", 0.8299, 0.9297, 0.8731], ["Hf", 0.7593, 0.4995, 0.4869], ["Sn", 0.9693, 0.5153, 0.8313], ["O", 0.0698, 0.0714, 0.579], ["O", 0.2169, 0.9714, 0.531], ["O", 0.5845, 0.4963, 0.4675], ["O", 0.5298, 0.1782, 0.9673], ["O", 0.6639, 0.2739, 0.8129], ["O", 0.718, 0.0154, 0.9523], ["Hf", 0.7125, 0.3786, 0.8625], ["O", 0.8997, 0.8632, 0.4402], ["Hf", 0.3737, 0.8654, 0.5186], ["O", 0.0363, 0.291, 0.5314], ["Sn", 0.0957, 0.9057, 0.6954], ["O", 0.5028, 0.5397, 0.6881], ["Hf", 0.1311, 0.9727, 0.8887], ["Sn", 0.0081, 0.2199, 0.7564], ["Sn", 0.4909, 0.244, 0.7793], ["O", 0.5833, 0.3334, 0.7323], ["O", 0.1391, 0.1822, 0.882], ["O", 0.5568, 0.5008, 0.857], ["O", 0.0375, 0.669, 0.7963], ["Sn", 0.0148, 0.1628, 0.6289], ["O", 0.2785, 0.7835, 0.472], ["O", 0.7551, 0.5961, 0.7121], ["O", 0.7128, 0.8421, 0.6659], ["Sn", 0.9635, 0.2295, 0.8979], ["O", 0.7698, 0.3031, 0.4728], ["O", 0.1409, 0.4624, 0.8458], ["O", 0.2545, 0.8117, 0.6819], ["Hf", 0.6355, 0.683, 0.6678], ["O", 0.4622, 0.9622, 0.4738], ["O", 0.7912, 0.7814, 0.9042], ["O", 0.0344, 0.869, 0.638], ["O", 0.623, 0.1267, 0.4437], ["Sn", 0.4066, 0.9995, 0.8292], ["O", 0.8776, 0.8875, 0.9918]]}, "definitions": "The barrier for holes is the channel's valence edge less the insulator's, and that for electrons is the insulator's conduction edge less the channel's. By our own rule, the glass's valence edge passes over one filled level for every 20 anions, which in oxides usually puts it 0.2 to 0.7 eV under the highest, and with nitrogen can put it further. Its conduction edge passes over up to as many empty levels that are spread over fewer than ten atoms.", "notes_on_the_results": {"why_null": "Most of this design's stacks have no gap, so charge can cross their interfaces and pin the line-up. The mean barriers are left null, as are those of each stack with no gap."}, "run_times": ["r²SCAN and HSE06 on the channel's crystal in our DFT code (8 atoms): 26 s on 16 vCPUs (Intel Xeon).", "melt, quench and vibrations of the glass with PET-MAD, 6 runs (105 atoms): 1,326 to 1,436 s each on 4 vCPUs (Intel Xeon).", "r²SCAN relaxation of the glass in our DFT code, 6 runs (105 atoms): 171 to 917 s each on 16 vCPUs (AMD EPYC, Intel Xeon).", "levels of the glass in our DFT code, once with HSE06 and twice with dielectric-dependent PBE0, 6 runs (105 atoms): 366 to 795 s each on 16 vCPUs (AMD EPYC, Intel Xeon).", "melt and quench of the insulator on the channel with PET-MAD, 10 runs (224 atoms): 489 to 1,281 s each on 16 vCPUs (AMD EPYC, Intel Xeon).", "r²SCAN relaxation of the stack in our DFT code, 10 runs (224 atoms): 305 to 777 s each on 16 vCPUs (AMD EPYC, Intel Xeon)."]}